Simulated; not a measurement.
{"material": "amorphous Al₀.₈Ta₀.₂O₁.₄₆N₀.₁₆ on GaN", "family": "amorphous insulators on GaN and silicon carbide", "design": {"channel": "GaN", "host": "Al", "guest": "Ta", "share": 0.2, "nitrogen": 0.1}, "what": "band alignment of amorphous Al₀.₈Ta₀.₂O₁.₄₆N₀.₁₆ on GaN(0001)", "method": "The line-up is the mean of 10 stacks in r²SCAN, and the insulator's edges are the median of 6 vibrating cells in dielectric-dependent PBE0. All were quenched with the learned potential PET-MAD. The channel's edges are HSE06's, with spin–orbit coupling. The code is our DFT code, but for the channel's lattice and spin–orbit shift and the permittivity, which are VASP's. The interfaces are abrupt, with no interlayer. A stack has a gap if r²SCAN gives it over 0.3 eV at its one k-point. The others are averaged in, and the barriers are unsound if they are the majority. The optical permittivity is from r²SCAN in VASP.", "check_against_measurements": {"summary": "Barriers for holes were compared with 18 photoemission values from three groups, mostly of simple oxides on GaN. A change of insulator within one group's values was 0.63 eV off, against 1.03 eV for predicting no change, but among the metal oxides alone it was hardly better than predicting no change. Barriers for electrons failed the same check (1.6 eV off, no better than no change), and oxynitrides, the interface's own dipole and the other properties are unchecked.", "properties": {"barrier for holes": {"bar": "missed, with an error in a change of 0.63 eV, where 0.5 was allowed and predicting no change gives 1.03", "least_change_taken_as_resolved": "0.65 eV"}}, "failed": {"barrier for electrons": "an error in a change of 1.63 eV, against a bar of 0.50 and 1.60 for predicting no change"}}, "known_limit": "Against 12 measured cases on GaN and SiC, ten of this method's conduction edges were within about 0.8 eV, as often high as low. MgO's was about 3 eV too low, and that of an oxide of Al and Ti 1.5 eV too high. So a change in the barrier for electrons between insulators was no better than predicting none.", "caveats": ["By our own rule, a cell is partly crystallised if its cations' strongest Bragg peak is over half a perfect crystal's. Glassy ones have 0.15 to 0.4 of it, and some lie between.", "The hybrid's gaps of these glasses can miss those of real films by about 2 eV either way. Silica's is 9.9 eV against a measured 8.9 (Afanas'ev and Stesmans, 2000), and MgO's barriers on GaN are 2.3 eV for holes and 0.1 for electrons, against a measured 1.2 and 2.8 (Supardan and colleagues, 2019)."], "against_photoemission": "This very pair wasn't compared. In the check's Al₂O₃ on GaN, the insulator's conduction edge over the channel's valence edge is 0.13 eV above the median of 3 series of measurements (whose values span 0.8 eV), and the barrier for holes is within 0.1 eV of the median of 2 series of measurements (whose values span 0.8 eV). Nitrogen moves the valence edge, and this design may miss by another amount.", "percent_of_stacks_with_a_gap": 70.0, "channel_gap_ev": 3.154, "values": {"electron_barrier_ev": 2.193, "hole_barrier_ev": 0.921, "insulator_gap_ev": 6.268}, "standard_errors_of_sampling": {"electron_barrier_ev": 0.187, "hole_barrier_ev": 0.193, "insulator_gap_ev": 0.088}, "partly_crystallised_but_counted_with_the_rest": {"stacks": "0 of 10", "cells_of_the_glass": "0 of 6"}, "definitions": "The barrier for holes is the channel's valence edge less the insulator's, and that for electrons is the insulator's conduction edge less the channel's. By our own rule, the glass's valence edge passes over one filled level for every 20 anions, which in oxides usually puts it 0.2 to 0.7 eV under the highest, and with nitrogen can put it further. Its conduction edge passes over up to as many empty levels that are spread over fewer than ten atoms.", "run_times": ["r²SCAN and HSE06 on the channel's crystal in our DFT code (4 atoms): 11 s on 16 vCPUs (Intel Xeon).", "melt, quench and vibrations of the glass with PET-MAD, 6 runs (118 atoms): 2,438 to 2,693 s each on 4 vCPUs (AMD EPYC).", "r²SCAN relaxation of the glass in our DFT code, 6 runs (118 atoms): 90 to 582 s each on 16 vCPUs (AMD EPYC, Intel Xeon).", "levels of the glass in our DFT code, once with HSE06 and twice with dielectric-dependent PBE0, 6 runs (118 atoms): 166 to 440 s each on 16 vCPUs (AMD EPYC, Intel Xeon).", "melt and quench of the insulator on the channel with PET-MAD, 10 runs (297 atoms): 1,401 to 1,637 s each on 16 vCPUs (AMD EPYC).", "r²SCAN relaxation of the stack in our DFT code, 10 runs (387 atoms): 356 to 1,116 s each on 16 vCPUs (AMD EPYC, Intel Xeon)."]}